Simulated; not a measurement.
{"formula": "Tl2TcI2Br4", "space_group": "C2/m", "property": "magnetic ground state among collinear orders", "method": {"name": "r²SCAN+rVV10", "program": "dft", "known_error": "On insulators without a U in our tests, it told rightly whether a magnet has a net moment or is an antiferromagnet in 124 of 135, missed measured ordered moments by 0.4 μB on average, and gave an order to 9 of 22 that really have none. Its competing phases and elements may have used any of our builds. Put on one zero, their energies agreed within 0.13 meV per atom in nine of ten, but about one magnetic run in fifty ended in another state."}, "notes": ["The moments are spins alone, and a site's is that within a sphere whose radius is about 0.4 of its atom's shortest bond. That holds only a third to three quarters of a 4d or 5d ion's spin.", "A label such as Br1 counts that element's sites, in the structure's order.", "The values with spin–orbit coupling rest on a further run, with no atom moved and the spins started along c. All the others leave it out.", "The crystal's structure is within 0.1 Å of space group I4/m.", "Without a U, the gap in r²SCAN+rVV10 of a compound with moments on an open d shell can be several times too narrow."], "caution": "Some of these results are doubtful; see the notes after them.", "values": {"magnetic_order": "antiferromagnetic", "kind_of_order_is_decided_in_this_method": true, "net_moment_μB_per_formula_unit": 0.0, "site_moments_μB": {"Tc": [2.15, -2.15], "Br1": [0.04, -0.04], "Br2": [0.04, -0.04]}, "with_spin_orbit": {"sizes_of_spin_moments_μB": {"Tc": 2.14}}, "without_it_on_the_same_k_points": {"sizes_of_spin_moments_μB": {"Tc": 2.15}}, "list_of_orders_from_another_structure_or_filling": [{"order": "the ground state's order (spins opposed in all of the Tc–Tc pairs at 7.19 Å and half at 7.55 Å)", "energy_meV_per_magnetic_atom": -17.2}, {"order": "spins opposed in none of the Tc–Tc pairs at 7.19 Å and all at 7.55 Å", "energy_meV_per_magnetic_atom": -12.2}, {"order": "parallel spins", "energy_meV_per_magnetic_atom": 0}]}, "structure": {"cell": {"a": 10.178, "b": 11.17, "c": 7.188, "beta": 135.09}, "sites": [["Tl", "4h", 0, 0.2496, 0.5], ["Tc", "2a", 0, 0, 0], ["I", "4g", 0, 0.2452, 0], ["Br", "4i", 0.1898, 0, 0.4838], ["Br", "4i", 0.2935, 0, 0.1046]], "relaxed_in": "r²SCAN+rVV10", "starting_structure": "a calculated one from the Alexandria database"}, "ground_state": {"method": "r²SCAN+rVV10", "program": "dft", "energy_above_hull_meV_per_atom": 0}, "notes_on_the_results": {"notes": ["By their coarse meshes of k-points, the list's energies can be several meV off.", "The runs in the list of orders had another structure, spin state or filling of the orbitals than the ground state, so their energies don't measure the coupling of its spins.", "Spins are opposed in all of the Tc–Tc pairs at 7.19 Å and in half at 7.55 Å. The spins form alternating (001) layers, 5.1 Å apart. With its spins parallel, the net moment is 3.00 μB per formula unit, which counts the spin outside the spheres too.", "This is the lowest state found from 14 collinear starts. The list's distances and energies, per Tc, are from rougher runs with fewer k-points, on one structure from earlier in the search, far from the final one. With the two compared states relaxed and with the full k-points, this state lies 12.6 meV per Tc below parallel spins.", "Parallel spins gain 52 meV per Tc by a distortion that changes the crystal's symmetry, to which an opposed order led, and the comparison allows for that."]}}